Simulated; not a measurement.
{"formula": "RaSrPdF6", "space_group": "Aea2", "property": "electric field gradients and quadrupole couplings", "method": {"name": "r²SCAN", "program": "dft", "known_error": "In our tests on 74 crystals, 83 quadrupole couplings of various elements lay typically 10% from the measured ones, and within 25% four times in five, though small ones can be far off."}, "notes": ["The gradients are for atoms at rest. Vzz is the tensor's principal value of largest size. A coupling is the size of eQVzz/h, for the isotope's tabulated quadrupole moment Q (Stone, IAEA, INDC(NDS)-0833, 2021). A site's number counts its element's sites in the structure's order.", "We haven't compared a gradient at Ra with measurement, so the known error doesn't cover it.", "The values leave out spin–orbit coupling.", "The remaining notes are on the crystal's structure and ground state.", "Nearly all the compounds of Ra from which the hull is built are copies of like elements' compounds, so a missing competing phase is likelier than usual.", "In our tests on compounds of Rh, Ir, Pd, Pt or Au with oxygen or a halogen, the gap in r²SCAN was typically 30 to 50% narrower than HSE06's, which may itself be too wide."], "values": {"sites": {"Ra": {"Vzz_1e21_V_per_m2": -9.29, "asymmetry": 0.59}, "Sr": {"Vzz_1e21_V_per_m2": 4.7, "asymmetry": 0.13, "Vzz_axis": "along c", "isotope": "87Sr", "quadrupole_coupling_size_MHz": 34.6, "highest_NQR_line_MHz": 5.76}, "Pd": {"Vzz_1e21_V_per_m2": null}, "F1": {"Vzz_1e21_V_per_m2": 13.5, "asymmetry": 0.06}, "F2": {"Vzz_1e21_V_per_m2": 13.0, "asymmetry": 0.28}, "F3": {"Vzz_1e21_V_per_m2": -1.56, "asymmetry": 0.74}}}, "structure": {"cell": {"a": 6.05, "b": 6.055, "c": 17.212}, "sites": [["Ra", "4a", 0, 0, 0], ["Sr", "4a", 0, 0, 0.3219], ["Pd", "4a", 0, 0, 0.6698], ["F", "8b", 0.1598, 0.1595, 0.5869], ["F", "8b", 0.1639, 0.1636, 0.7513], ["F", "8b", 0.2469, 0.2565, 0.4031]], "relaxed_in": "r²SCAN", "starting_structure": "a guess, made by putting other elements into another crystal's structure, with its cell estimated from like compounds, by learned potentials and a fit to DFT's volumes"}, "ground_state": {"method": "r²SCAN", "program": "dft", "energy_above_hull_meV_per_atom": 26, "magnetic_order": "none"}, "notes_on_the_results": {"notes": ["In 10²¹ V/m², Vzz comes out as −30.8 (asymmetry 0.03) at Pd. That isn't given as a value, since it's what is left of large parts that cancel, on which our codes have disagreed."]}, "run_times": {"this_property": ["r²SCAN single point with electric field gradients (18 atoms, 144 k-points): 1.8 min on 4 vCPUs (Intel Xeon)."]}}